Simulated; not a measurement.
{"formula": "Rh4Ga3Ge", "space_group": "P4/mmm", "property": "orbital make-up of the electronic states", "method": {"name": "r²SCAN, with Löwdin's projections of the states", "program": "our DFT code", "known_error": "In our tests on 61 crystals, our DFT code and VASP agreed within 0.05 eV on a centre and 1 point on a share nine times in ten, but another choice of orbitals often changes a share by 10 to 60% of itself, and typically moves a centre by 0.1 eV, or by 0.3 for an early metal's d and 0.7 for a metal's p."}, "notes": ["Our DFT code projects the states on free atoms' orbitals, made orthogonal by Löwdin's method, and our own script averages over energy, so counts and shares are approximate.", "A shell's centre is the mean energy of the middle 80% of its filled states, over all its element's atoms, and its marks are the means around their 10% and 90% points. Its count includes its share of the bonds, so a formally empty shell has one too.", "Energies are from the Fermi level, and states are counted down to −12 eV, or −17 for Ga 4s, Ga 4p, Ge 4s and Ge 4p. A shell may have gaps between its marks, so its centre is a mean and needn't be a level. Weight in a distant band can pull a mark far out, and the centre too.", "Densities of states are of both spins, and are converged to about 5%, except beside narrow peaks and in dips. Those at the Fermi level are averaged over about 0.1 eV, so beside a steep edge they take in its tail.", "The rest of the states lies in shells that aren't named, such as most elements' outer s, or in no orbital, as between the atoms. Most metals' empty p shells aren't projected on, so their neighbours' counts and shares take in part of that weight."], "values": {"filled_shells": {"Rh 4d": {"electrons_per_atom": 8.4, "centre_eV": -3.12, "lower_mark_eV": -5.7, "upper_mark_eV": -1.4}, "Ga 4s": {"electrons_per_atom": 1.0, "centre_eV": -8.01, "lower_mark_eV": -10.2, "upper_mark_eV": -3.4}, "Ga 4p": {"electrons_per_atom": 2.0, "centre_eV": -4.86, "lower_mark_eV": -9.3, "upper_mark_eV": -1.7}, "Ge 4s": {"electrons_per_atom": 1.3, "centre_eV": -10.07, "lower_mark_eV": -11.9, "upper_mark_eV": -3.7}, "Ge 4p": {"electrons_per_atom": 2.5, "centre_eV": -5.19, "lower_mark_eV": -8.4, "upper_mark_eV": -1.9}}, "states_at_the_fermi_level_per_eV_per_atom": 0.35, "mean_states_per_eV_per_atom_in_ranges_from_the_fermi_level": {"−1.5 to 0 eV": 0.37, "−0.3 to 0 eV": 0.33, "0 to 0.3 eV": 0.35, "0 to 1.5 eV": 0.44}, "shares_at_the_fermi_level_percent": {"Rh 4d": 61, "Ga 4p": 14, "Ga 4s": 10, "Ge 4p": 6, "Ge 4s": 4, "the rest": 5}, "states_at_the_fermi_level_per_eV_per_atom_of_its_element": {"Rh 4d": 0.43, "Ga 4s": 0.089, "Ga 4p": 0.13, "Ge 4s": 0.1, "Ge 4p": 0.18}}, "structure": {"cell": {"a": 4.138, "c": 6.404}, "sites": [["Rh", "4i", 0, 0.5, 0.2528], ["Ga", "1a", 0, 0, 0], ["Ga", "1b", 0, 0, 0.5], ["Ga", "1c", 0.5, 0.5, 0], ["Ge", "1d", 0.5, 0.5, 0.5]], "relaxed_in": "r²SCAN", "starting_structure": "a calculated one from the Alexandria database"}, "ground_state": {"method": "r²SCAN", "program": "our DFT code", "energy_above_hull_meV_per_atom": 77, "magnetic_order": "none"}, "notes_on_the_results": {"notes": ["Within 1.5 eV of the Fermi level the density of states, per eV and atom and averaged over about 0.1 eV, is highest (0.77) at +0.65 eV. It stays above half of that from +0.48 to +1.23 eV. Within 1.5 eV of the Fermi level it is lowest (0.26) at −0.75 eV."]}, "run_times": {"this_property": ["Our DFT code, r²SCAN single point with density of states (8 atoms, 486 k-points, 2,560-point k-mesh for the density of states): 48 s on 4 vCPUs (AMD EPYC)."]}}